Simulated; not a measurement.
{"formula": "Y2SiO5", "space_group": "P2_1/c", "property": "doping limits", "method": {"name": "r²SCAN supercells of the charged native defects, at one k-point, corrected for their size, and set against HSE06's band edges", "program": "VASP 6.6.1, with our DFT code for the band edges and the permittivity, and pydefect 0.10.1 for the correction", "known_error": "Where two crystals' limits differed by 0.75 eV or more, the one with the lower value had reached the higher measured carrier density in 26 of 26 p-type pairs, mostly against three oxides, and 36 of 47 n-type ones, and in wide gaps the limits can be too hopeful by 0.7 eV or more."}, "notes": ["The limits are from vacancies of Y, Si and O; the vacancy of a whole SiO₄ ion; interstitial Y, Si and O; the antisites O on Y, O on Si, Y on O, Si on O, Si on Y and Y on Si. Of the sites of O, only three were calculated. Net charges are in brackets, with any spin. With its electrons paired, each is taken at its usual charges, or, if it has none, at growing charges of both signs, up to one that is too great for it, and beyond 4 only as far as its ions' full charges lead. Unpaired electrons are tried where one of those states has a level for them. A listed state needn't be the defect's stable one anywhere in the gap, and at a high charge may include carriers that the host traps beside it. No molecular ion was calculated as an interstitial. The supercell has 64 atoms, and its images lie 9.6 Å apart. There, at one mean-value k-point, away from Γ, VASP relaxed 130 defect structures with PBEsol, and then, with r²SCAN, each defect's best at each charge that it held. A relaxation stops, often at its first step in the second functional, once it is predicted to gain under 4 meV more in the first or 8 meV in the second, and that gain is counted. One that runs out of steps may have up to 50 meV left. The size correction (after Kumagai and Oba) uses a static permittivity of 12.0 to 13.8 by axis.", "A limit is the Fermi level at which the first of these native defects costs nothing, and says nothing of whether a dopant dissolves or is shallow.", "The remaining notes are on the crystal's structure and ground state.", "The gap in r²SCAN is typically 20 to 30% too narrow, by our tests."], "caution": "The crystal's structure or ground state is in some doubt; see the notes after the results.", "structure": {"cell": {"a": 9.051, "b": 6.872, "c": 6.689, "beta": 106.13}, "sites": [["Y", "4e", 0.0268, 0.1253, 0.2325], ["Y", "4e", 0.3763, 0.1394, 0.0621], ["Si", "4e", 0.2995, 0.5884, 0.0277], ["O", "4e", 0.1153, 0.6352, 0.9922], ["O", "4e", 0.1139, 0.119, 0.94], ["O", "4e", 0.292, 0.0713, 0.3404], ["O", "4e", 0.3747, 0.0487, 0.728], ["O", "4e", 0.3961, 0.7188, 0.5216]], "relaxed_in": "r²SCAN", "starting_structure": "a calculated one from the Open Quantum Materials Database"}, "values": {"host_band_gap_eV": 6.52, "p_type_limit_above_valence_band_eV": 1.16, "n_type_limit_below_conduction_band_eV": null, "growth_for_these_limits": "the best for each doping"}, "ground_state": {"method": "r²SCAN", "program": "our DFT code", "energy_above_hull_meV_per_atom": 12, "magnetic_order": "none"}, "notes_on_the_results": {"notes": ["Aligned by the mean electrostatic potential, HSE06's valence-band top lies 0.80 eV below r²SCAN's, and its conduction-band bottom 0.31 eV above r²SCAN's, whose gap is 5.41 eV with the supercell's settings. The chemical potentials are bounded by the crystal's competing phases, calculated in our DFT code with r²SCAN at 0 K, and by O₂ at 1000 K and 1 bar, with free energies from CODATA and the NIST-JANAF tables. Any lower form of its own formula is ignored.", "p-type limit: 1.16 eV, counted from the valence-band top into the gap. With the Fermi level there, the SiO₄ vacancy (4+) costs nothing. This is in the growth that favours p-type doping most, with chemical potentials, counted from the elements at 0 K, of −8.22 eV for Y, −7.21 eV for Si and −1.10 eV for O, in equilibrium with O₂ gas at 1000 K and 1 bar and solid Y₂Si₂O₇ from the Materials Project.", "In that growth, with the Fermi level at the valence-band top, the formation energies, in the order in which the donors would pin it, are −4.62 eV for the SiO₄ vacancy (4+), −2.10 eV for the O vacancy (2+), −4.74 eV for the SiO₄ vacancy (5+, spin 1/2), −3.11 eV for interstitial Si (4+), −2.69 eV for Y on O (5+), −3.12 eV for Si on O (6+), −1.23 eV for the SiO₄ vacancy (3+, spin 1/2), −2.42 eV for Y on O (6+, spin 1/2), −0.99 eV for interstitial Y (3+), −0.12 eV for Si on Y (+), 0.14 eV for Si on O (5+, spin 1/2), 1.16 eV for Y on O (4+, spin 1/2), 0.94 eV for interstitial Si (3+, spin 1/2), 1.38 eV for Si on O (4+), 3.91 eV for Y on O (3+), 4.87 eV for Si on O (3+, spin 1/2), 3.46 eV for interstitial Y (2+, spin 1/2), 4.09 eV for O on Si (2+), 2.10 eV for the O vacancy (+, spin 1/2), 5.38 eV for O on Y (2+, spin 1/2), 7.80 eV for Si on O (2+), 7.95 eV for Y on O (2+, spin 1/2), 5.04 eV for O on Si (+, spin 1/2), 5.14 eV for O on Y (+, spin 1), 12.59 eV for Si on O (+, spin 1/2) and 13.32 eV for Y on O (+). Where a defect costs more at a greater charge, by these energies it never takes that charge with the Fermi level in the gap. For a lower form of Si on O (6+) there is only a rough estimate from PBEsol, by which it would pin the Fermi level later. Around the SiO₄ vacancy (4+), its 4 nearest Y (at first 2.98 to 3.58 Å away) move by 0.1 to 0.4 Å outwards, counted from where the ion's middle was.", "n-type limit: not settled, since the atoms didn't settle around one form of O on Y (5−), which might pin first. The structures that did settle put it at 1.06 eV or more, counted from the conduction-band bottom into the gap. With the Fermi level at that value, the Y vacancy (3−) costs nothing. This is with chemical potentials, counted from the elements at 0 K, of −2.33 eV for Y, 0.00 eV for Si and −4.90 eV for O, in equilibrium with elemental Si and solid Y₂O₃ from the Materials Project.", "In that growth, with the Fermi level at the conduction-band bottom, the formation energies, in the order in which the acceptors would pin it, are −3.19 eV for the Y vacancy (3−), −2.69 eV for O on Y (5−), −1.00 eV for interstitial O (2−), 0.38 eV for O on Y (4−, spin 1/2), 1.45 eV for Si on O (4−), 1.13 eV for Si on O (3−, spin 1/2), 0.62 eV for Y on Si (−), 1.38 eV for Si on O (2−), 2.50 eV for O on Y (3−), 1.73 eV for the Y vacancy (2−, spin 1/2), 3.72 eV for O on Si (4−), 6.84 eV for Y on O (4−, spin 1/2), 6.43 eV for O on Si (3−, spin 1/2), 6.56 eV for Y on O (3−), 2.60 eV for interstitial O (−, spin 1/2), 6.68 eV for O on Y (2−, spin 1/2), 6.95 eV for Y on O (2−, spin 1/2), 3.51 eV for Si on O (−, spin 1/2), 9.46 eV for O on Si (2−), 8.89 eV for Y on O (−, spin 1), 11.22 eV for O on Y (−) and 13.20 eV for O on Si (−, spin 1/2). Where a defect costs more at a greater charge, by these energies it never takes that charge with the Fermi level in the gap. For the Si vacancy (4−), O on Si (6−) and Si on O (5−) there is only a rough estimate from PBEsol, by which each would pin the Fermi level later. Around the Y vacancy (3−), its 7 nearest O (at first 2.23 to 2.52 Å away) move by 0.1 to 0.4 Å outwards.", "HSE06 often falls short in a gap this wide. DD-RSH-CAM, a hybrid whose exact exchange follows the crystal's screening in r²SCAN, puts the band edges 8.2 eV apart, by our DFT code and without spin–orbit coupling. In oxides that is often 0.5 eV or more too wide. With its edges in place of HSE06's, the same defects would give a p-type limit of 2.31 eV. In our tests on four oxides and nitrides, published n-type limits lay within about 0.2 eV of DD-RSH-CAM's, and three p-type ones between the two hybrids'.", "O on Y (3+), O on Si (4+) and O on Si (3+) are left out, since each doesn't hold that charge here, and takes electrons from the valence band or from distant atoms. Whether a defect holds a charge was tested only in PBEsol or r²SCAN, so a state that is left out might be held with the Fermi level between r²SCAN's band edge and HSE06's. A hole or an electron in a wide orbital that is made of a band's own states is taken to move with that band's edge from r²SCAN to HSE06. The formation energies above include that change, which is 0.80 eV for O on Y (2+, spin 1/2).", "The remaining notes are on the crystal's structure and ground state.", "The crystal lies 12 meV per atom above another structure of this formula, a measured one (COD 1542007) in space group C2/c."]}, "run_times": {"this_property": ["Our DFT code, r²SCAN single point (32 atoms, 24 k-points): 12 s on 4 vCPUs (AMD EPYC).", "Our DFT code, HSE06 single point with band energies (32 atoms, 18 k-points, bands at 2 k-points): 91 s on 16 vCPUs (AMD EPYC).", "Our DFT code, r²SCAN single point with band energies (32 atoms, 54 k-points, bands at 4 k-points): 13 s on 16 vCPUs (AMD EPYC).", "Our DFT code, r²SCAN DFPT Γ-point phonons, permittivity and Born charges with their ground state (32 atoms, 24 k-points, further k-points of its own for the field's response): 72 s on 16 vCPUs (AMD EPYC).", "pydefect, finite-size charge corrections, 181 runs: 2 to 4 s each on 4 vCPUs (AMD EPYC), summing to 7.4 min.", "Our DFT code, r²SCAN DFPT permittivity and Born charges with their ground state (32 atoms, 24 k-points, further k-points of its own for the field's response): 18 s on 16 vCPUs (AMD EPYC).", "Our DFT code, RPA@r²SCAN dielectric matrix at one q-point with its ground state (32 atoms, 2 k-points, 1,667 empty bands, 150 eV screening cutoff): 61 s on 16 vCPUs (AMD EPYC).", "Our DFT code, DD-RSH-CAM single point (32 atoms, 18 k-points): 80 s on 16 vCPUs (AMD EPYC).", "Our DFT code, DD-RSH-CAM's screened stand-in single point with band energies (32 atoms, 18 k-points, bands at 2 k-points): 2.0 min on 16 vCPUs (AMD EPYC).", "Its runs, timed or not, include those on the perfect crystal, and any on an element, but not those behind its hull of competing phases."]}}